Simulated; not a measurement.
{"formula": "Na2HfGe2O7", "space_group": "P-1", "property": "relaxed structure and formation energy", "method": {"name": "r²SCAN", "program": "dft", "known_error": "On oxides and halides in our tests, it missed measured formation enthalpies by 0.07 eV per atom and volumes by 1% on average. Its competing phases and elements may have used any of our builds. Put on one zero, their energies agreed within 0.13 meV per atom in nine of ten, but about one magnetic run in fifty ended in another state."}, "notes": ["A learned potential took the relaxation's first steps, and DFT finished it. No distortion of lower symmetry was looked for, except any that an order of spins or orbitals brings, so the crystal may be unstable against one.", "The values with spin–orbit coupling rest on a further run, with no atom moved. All the others leave it out.", "The hull is built from a list of measured and predicted phases of these elements, in the same method. Most of those were relaxed by a learned potential and then loosely by DFT, which in a few left the potential's cell as it was.", "In our tests the cohesive energies of 22 transition metals missed by 0.4 eV per atom on average, and a compound carries its elements' errors in proportion.", "A label such as Na1 counts that element's sites, in the structure's order.", "The formation energy is relative to bcc Na, hcp Hf, diamond Ge and O₂ molecules.", "Our list of phases has no other structure of this formula, so none was compared.", "The gap in r²SCAN is typically 20 to 30% too narrow, by our tests."], "structure": {"cell": {"a": 5.617, "b": 6.638, "c": 9.124, "alpha": 70.24, "beta": 89.11, "gamma": 87.36}, "sites": [["Na", "2i", 0.2269, 0.4085, 0.1193], ["Na", "2i", 0.2697, 0.157, 0.5048], ["Hf", "2i", 0.2673, 0.8014, 0.2773], ["Ge", "2i", 0.1988, 0.5521, 0.6644], ["Ge", "2i", 0.2752, 0.8553, 0.8563], ["O", "2i", 0.0459, 0.0206, 0.7521], ["O", "2i", 0.1022, 0.506, 0.3406], ["O", "2i", 0.2165, 0.5935, 0.8494], ["O", "2i", 0.2519, 0.7903, 0.5133], ["O", "2i", 0.2784, 0.7982, 0.0553], ["O", "2i", 0.4041, 0.3496, 0.6697], ["O", "2i", 0.4453, 0.0884, 0.2303]], "relaxed_in": "r²SCAN", "before_relaxation": {"source": "a guess, made by putting other elements into another crystal's structure, and relaxing or resizing it with learned potentials", "space_group": "P-1", "cell": {"a": 5.604, "b": 6.639, "c": 9.15, "alpha": 70.26, "beta": 89.03, "gamma": 87.26}, "sites": [["Na", "2i", 0.2262, 0.4096, 0.1192], ["Na", "2i", 0.27, 0.158, 0.5057], ["Hf", "2i", 0.2659, 0.7999, 0.2777], ["Ge", "2i", 0.1999, 0.5547, 0.6635], ["Ge", "2i", 0.2762, 0.8553, 0.8575], ["O", "2i", 0.0495, 0.023, 0.7519], ["O", "2i", 0.1018, 0.5036, 0.3415], ["O", "2i", 0.2161, 0.5946, 0.8486], ["O", "2i", 0.2539, 0.7926, 0.5125], ["O", "2i", 0.2754, 0.7946, 0.0564], ["O", "2i", 0.4061, 0.3525, 0.6685], ["O", "2i", 0.4419, 0.0886, 0.226]]}}, "values": {"formation_energy_eV_per_atom": -2.403, "energy_above_hull_meV_per_atom": 0, "cohesive_energy_eV_per_atom": 5.42, "band_gap_eV": 4.45, "gap_is_direct": true, "least_direct_gap_eV": 4.45, "density_g_per_cm3": 5.0, "volume_Å3_per_atom": 13.32, "magnetic_order": "none", "formation_energy_with_spin_orbit_eV_per_atom": -2.402, "band_gap_with_spin_orbit_eV": 4.46, "least_direct_gap_with_spin_orbit_eV": 4.46, "dimensions_of_bonding": 3, "is_polar": false, "nearest_neighbours_Å": {"Ge–O": 1.72, "Hf–O": 2.03, "Na–O": 2.32}, "neighbours": {"Na1": "7 O (5 at 2.32 to 2.50 and 2 at 3.14 to 3.15 Å) and 3 Ge (1 at 3.13, 1 at 3.14 and 1 at 3.20 Å) [2 more O at 3.62 Å]", "Na2": "8 O at 2.42 to 2.93 Å [1 more O at 3.50 Å]", "Hf": "6 O at 2.03 to 2.13 Å [HfO₆ octahedron, angles 86 to 96°]", "Ge1 and Ge2": "4 O at 1.72 to 1.81 Å [GeO₄ tetrahedron, angles 100 to 118°]", "O1": "1 Ge at 1.72 Å, 1 Hf at 2.04 Å (Ge–O–Hf 156°) and 2 Na at 2.47 and 3.15 Å", "O2": "1 Ge at 1.76 Å, 1 Hf at 2.10 Å (Ge–O–Hf 131°) and 2 Na at 2.40 and 2.45 Å", "O3": "2 Ge at 1.80 and 1.81 Å (120° apart) and 3 Na (1 at 2.35, 1 at 2.50 and 1 at 3.14 Å)", "O4 and O7": "1 Ge at 1.74 to 1.75 Å, 1 Hf at 2.10 to 2.13 Å and 3 Na (1 at 2.32 to 2.42 and 2 at 2.72 to 2.93 Å)", "O5 and O6": "1 Ge at 1.72 Å, 1 Hf at 2.03 to 2.04 Å (Ge–O–Hf 152 to 167°) and 1 Na at 2.43 to 2.48 Å"}, "shortest_distances_of_other_pairs_Å": {"Ge–Ge": 3.13, "Na–Na": 3.27, "Na–Hf": 3.37, "Hf–Ge": 3.38}, "lowest_mixture_of_other_formulas": [{"formula": "Na4Ge9O20", "space_group": "I4_1/a", "share_of_atoms": 0.393, "formation_energy_eV_per_atom": -1.894, "structure_is_from": "the Materials Project"}, {"formula": "Na2GeO3", "space_group": "Cmc2_1", "share_of_atoms": 0.357, "formation_energy_eV_per_atom": -1.948, "structure_is_from": "the Materials Project"}, {"formula": "HfO2", "space_group": "P2_1/c", "share_of_atoms": 0.25, "formation_energy_eV_per_atom": -3.802, "structure_is_from": "the Materials Project"}], "energy_above_that_mixture_meV_per_atom": -13}, "notes_on_the_results": {"notes": ["Through its 7 O, Na1 shares edges with 3 Na, 2 Hf and 4 Ge, and corners with 4 Na and 2 Ge. Through its 8 O, Na2 shares faces with 1 Na and 1 Hf, edges with 2 Na, 2 Hf and 2 Ge, and corners with 4 Na, 1 Hf and 4 Ge. Through its 6 O, Hf shares a face with 1 Na, edges with 4 Na, and corners with 1 Na and 6 Ge. Through its 4 O, Ge1 shares edges with 2 Na, and corners with 5 Na, 3 Hf and 1 Ge (Ge–O–Ge 120°). Through its 4 O, Ge2 shares edges with 4 Na, and corners with 1 Na, 3 Hf and 1 Ge (Ge–O–Ge 120°).", "The relaxed crystal is itself among the listed phases, one built by analogy with a form of Na₂ZrGe₂O₇.", "No moments survive from a start with parallel spins.", "The band gap is direct, at Γ."]}, "run_times": {"relaxation_and_ground_state": ["The learned potential PET-MAD, first guess at the structure, which DFT may not use (24 atoms): 15 s on 4 vCPUs (Intel Xeon).", "r²SCAN single point, 2 runs (24 atoms): 12 s (36 k-points, spin-polarised) and 14 s (144 k-points) on 16 vCPUs (Intel Xeon).", "r²SCAN single point (24 atoms, 24 k-points): 16 s on 4 vCPUs (Intel Xeon).", "r²SCAN relaxation (24 atoms, 36 k-points, 6 steps): 23 s on 16 vCPUs (Intel Xeon).", "r²SCAN single point with band energies, 2 runs (24 atoms, 36 k-points): 10 s (bands at 7 k-points) and 20 s (bands at 100 k-points) on 16 vCPUs (Intel Xeon).", "r²SCAN+SOC single point with band energies (24 atoms, 24 k-points, bands at 14 k-points): 30 s on 16 vCPUs (Intel Xeon).", "Together these used 31 vCPU-minutes."]}}